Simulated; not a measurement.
{"formula": "CeVO4", "space_group": "I4_1/amd", "property": "relaxed structure and ground state", "method": {"name": "BLYP", "program": "dft", "in_general": "The crystal is relaxed with density functional theory in a plane-wave PAW code, using BLYP, a GGA functional, with spin. DFT starts from a learned potential's guess (PET-MAD or PET-OMat) where that lies near the starting structure, and from the starting structure too where the guess goes far. A few collinear magnetic orders are tried wherever a moment survives, and the relaxation keeps the starting symmetry unless such an order lowers it. All this is at 0 K, for perfectly ordered crystals, without zero-point energy, spin–orbit coupling, a Hubbard U or long-range dispersion forces.", "caveats": ["The ground state's runs didn't search the filling of the open d or f shell, so a state of lower energy, perhaps with a gap, may have been missed."]}, "notes": ["Ce's 4f electrons are in the valence. Functionals often place such levels poorly, and we haven't tested BLYP on them."], "values": {"volume_Å3_per_atom": 15.3, "density_g_per_cm3": 4.61, "formation_energy_eV_per_atom": -3.173, "band_gap_eV": 0.0, "magnetic_order": "ferromagnetic", "net_spin_moment_μB_per_formula_unit": 1.0, "largest_atomic_spin_moment_μB": 0.81}, "structure": {"origin_choice": 2, "cell": {"a": 7.487, "c": 6.549}, "sites": [["Ce", "4a", 0, 0.75, 0.125], ["V", "4b", 0, 0.25, 0.375], ["O", "16h", 0, 0.0709, 0.2054]], "relaxed_in": "BLYP", "starting_structure": "a measured one from the Crystallography Open Database", "before_relaxation": {"space_group": "I4_1/amd", "origin_choice": 2, "cell": {"a": 7.383, "c": 6.485}, "sites": [["Ce", "4a", 0, 0.75, 0.125], ["V", "4b", 0, 0.25, 0.375], ["O", "16h", 0, 0.0717, 0.2066]]}}, "measured": ["Measured at an unlisted temperature: a = 7.383 Å and c = 6.485 Å (Zeitschrift für Naturforschung B 45, 598, 1990; COD 7223689). The relaxed volume is 3.9% larger. In the measured cell, the relaxed fractional coordinates put every atom within 0.01 Å of its measured place."], "notes_on_the_results": {"notes": ["Relaxed CeVO₄: space group I4_1/amd, 12 atoms in the primitive cell, 15.30 Å³ per atom, 4.61 g/cm³", "Neighbours: Ce has 8 O (4 at 2.46 and 4 at 2.55 Å) [distorted CeO₈ triangular dodecahedron]. V has 4 O at 1.74 Å [VO₄ tetrahedron, angles 101 to 114°]. O has 1 V at 1.74 Å and 2 Ce at 2.46 and 2.55 Å. The shortest Ce–V distance is 3.27 Å.", "Formation energy: −3.173 eV per atom, from fcc Ce (space group Fm-3m), bcc V (space group Im-3m) and O₂ molecules.", "Magnetism: ferromagnetic, with a net moment of 1.00 μB per formula unit (μ₀M = 0.127 T). The moments within atomic spheres, whose radii are about 0.4 of each atom's shortest bond and so grow with it, are Ce 0.81, V 0.11 μB.", "This is the lowest state found from 13 collinear starts. On the structure relaxed from parallel spins, rougher runs with fewer k-points give the states these energies in meV per Ce, by the share of Ce–Ce pairs that are opposed: half at 4.09 Å, −3.0; 5/8 at 4.09 Å, −2.6; 3/4 at 4.09 Å, −0.9; parallel, 0; all at 4.09 Å, +0.1. With each relaxed and with the full k-points, the best other state (1/4 at 4.09 Å) lies 6.7 meV per Ce higher. The list leaves out further states, from +7.3 up.", "Band gap (BLYP): none, so it is a metal. The density of states at the Fermi level, averaged over about 0.1 eV, is 0.65 per eV per atom. Its spin polarisation is 97%, in favour of the majority spin. It is on the verge of being a half-metal, and isn't counted as one: the minority spin has a gap of 3.06 eV, with the Fermi level within 0.05 eV of its upper edge."]}, "run_times": {"this_calculation": ["BLYP single point, 18 runs: from 2 s (12 atoms, 5×5×5 k-mesh, light settings) to 3.6 min (12 atoms, 8×8×8 k-mesh, spin-polarised) on 4 vCPUs (AMD EPYC), summing to 9.3 min.", "BLYP single point, 6 runs (spin-polarised): from 31 s (24 atoms, 64 k-points, light settings) to 27 min (24 atoms, 256 k-points) on 16 vCPUs, summing to 47 min.", "BLYP relaxation, 7 runs (spin-polarised): from 23 s (12 atoms, 6×6×6 k-mesh, 6 steps) to 19 min (48 atoms, 128 k-points, 6 steps) on 16 vCPUs (AMD EPYC), summing to 39 min.", "BLYP single point with band energies (12 atoms, 8×8×8 k-mesh, bands at 146 k-points, spin-polarised): 20 s on 16 vCPUs (AMD EPYC).", "BLYP single point with band energies (12 atoms, 8×8×8 k-mesh, bands at 9 k-points, spin-polarised): 42 s on 4 vCPUs (AMD EPYC).", "Together these used 24 vCPU-hours."]}}